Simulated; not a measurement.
{"formula": "Bi2Ge3Te6", "space_group": "R3m", "property": "shifts of the vibrations at Γ with pressure", "method": {"name": "harmonic modes at Γ, from force constants by displacements in r²SCAN+rVV10, in cells with 2% less and more volume, with the shape and atoms relaxed", "program": "The DFT code, with our own scripts for the modes and their slopes", "known_error": "In our only test on a metal, Sb, the slope was nearly twice the measured one, while in 14 insulators without moments, half of 62 measured slopes, all under 10 cm⁻¹ per GPa, were met within 0.4."}, "notes": ["A Grüneisen parameter is −d ln ν/d ln V, and a slope is that times the frequency over the bulk modulus, both at zero pressure and 0 K.", "Under 50 cm⁻¹ neither a Grüneisen parameter nor a slope counts as a value, since a small error in the forces can change them much.", "In our tests, two codes' Grüneisen parameters differed by up to 0.15 for lines above 170 cm⁻¹, and mostly by up to 0.4 for those from 90 to 150, and none under 90 was compared. For a line near 90 cm⁻¹ that pressure softens fast, they were −5.9 and −4.4.", "The k-points can move a metal's low modes far: in our tests a denser mesh raised one by half in one metal, and made a large imaginary one real in another.", "The vibrations are calculated without spin–orbit coupling, which can shift them with such heavy atoms.", "The remaining notes are on the crystal's structure and ground state.", "A real form can lie above another if it is made at high pressure or temperature. DFT can also misrank two forms, as r²SCAN puts rutile above anatase, and hcp Co above bcc."], "caution": "Some of these results are doubtful; see the notes after them.", "structure": {"cell": {"a": 4.242, "c": 64.66}, "sites": [["Bi", "3a", 0, 0, 0], ["Bi", "3a", 0, 0, 0.2679], ["Ge", "3a", 0, 0, 0.4504], ["Ge", "3a", 0, 0, 0.5398], ["Ge", "3a", 0, 0, 0.7281], ["Te", "3a", 0, 0, 0.0831], ["Te", "3a", 0, 0, 0.185], ["Te", "3a", 0, 0, 0.3615], ["Te", "3a", 0, 0, 0.6343], ["Te", "3a", 0, 0, 0.8051], ["Te", "3a", 0, 0, 0.9067]], "relaxed_in": "r²SCAN+rVV10", "starting_structure": "a calculated one from the Materials Project"}, "values": {"highest_mode_slope_cm-1_per_GPa": 2.4, "highest_mode_gruneisen_parameter": 0.38, "least_gruneisen_parameter_of_modes_from_50_cm-1": 0.1, "modes": [{"frequency_cm-1": 25, "symmetry": "E", "allowed_in": "Raman and infrared", "gruneisen_parameter": null, "slope_cm-1_per_GPa": null, "kinetic_energy_and_motion": "Te 51%, Ge 26%, Bi 23%"}, {"frequency_cm-1": 31, "symmetry": "E", "allowed_in": "Raman and infrared", "gruneisen_parameter": null, "slope_cm-1_per_GPa": null, "kinetic_energy_and_motion": "Te 50%, Bi 28%, Ge 22%"}, {"frequency_cm-1": 33, "symmetry": "A1", "allowed_in": "Raman and infrared", "gruneisen_parameter": null, "slope_cm-1_per_GPa": null, "kinetic_energy_and_motion": "Te 59%, Ge 24%, Bi 18%"}, {"frequency_cm-1": 41, "symmetry": "A1", "allowed_in": "Raman and infrared", "gruneisen_parameter": null, "slope_cm-1_per_GPa": null, "kinetic_energy_and_motion": "Te 63%, Ge 26%"}, {"frequency_cm-1": 42, "symmetry": "E", "allowed_in": "Raman and infrared", "gruneisen_parameter": null, "slope_cm-1_per_GPa": null, "kinetic_energy_and_motion": "Te 43%, Bi 39%, Ge 18%"}, {"frequency_cm-1": 51, "symmetry": "E", "allowed_in": "Raman and infrared", "gruneisen_parameter": 3.7, "slope_cm-1_per_GPa": 6.2, "kinetic_energy_and_motion": "Te 55%, Ge 34%"}, {"frequency_cm-1": 61, "symmetry": "A1", "allowed_in": "Raman and infrared", "gruneisen_parameter": 3.8, "slope_cm-1_per_GPa": 7.8, "kinetic_energy_and_motion": "Te 60%, Bi 20%, Ge 19%"}, {"frequency_cm-1": 68, "symmetry": "A1", "allowed_in": "Raman and infrared", "gruneisen_parameter": 3.2, "slope_cm-1_per_GPa": 7.3, "kinetic_energy_and_motion": "Te 60%, Bi 25%, Ge 15%"}, {"frequency_cm-1": 81, "symmetry": "E", "allowed_in": "Raman and infrared", "gruneisen_parameter": 1.3, "slope_cm-1_per_GPa": 3.4, "kinetic_energy_and_motion": "Te 75%, Bi 23%"}, {"frequency_cm-1": 95, "symmetry": "E", "allowed_in": "Raman and infrared", "gruneisen_parameter": 0.1, "slope_cm-1_per_GPa": 0.4, "kinetic_energy_and_motion": "Te 69%, Bi 27%"}, {"frequency_cm-1": 100, "symmetry": "E", "allowed_in": "Raman and infrared", "gruneisen_parameter": 0.6, "slope_cm-1_per_GPa": 1.9, "kinetic_energy_and_motion": "Te 81%, Bi 17%"}, {"frequency_cm-1": 114, "symmetry": "A1", "allowed_in": "Raman and infrared", "gruneisen_parameter": 0.5, "slope_cm-1_per_GPa": 1.9, "kinetic_energy_and_motion": "Te 96%"}, {"frequency_cm-1": 133, "symmetry": "E", "allowed_in": "Raman and infrared", "gruneisen_parameter": 0.3, "slope_cm-1_per_GPa": 1.4, "kinetic_energy_and_motion": "Ge 58%, Te 41%; stretches Ge–Te"}, {"frequency_cm-1": 139, "symmetry": "A1", "allowed_in": "Raman and infrared", "gruneisen_parameter": 0.2, "slope_cm-1_per_GPa": 0.8, "kinetic_energy_and_motion": "Te 56%, Bi 42%"}, {"frequency_cm-1": 145, "symmetry": "A1", "allowed_in": "Raman and infrared", "gruneisen_parameter": 0.1, "slope_cm-1_per_GPa": 0.5, "kinetic_energy_and_motion": "Te 52%, Bi 47%"}, {"frequency_cm-1": 146, "symmetry": "E", "allowed_in": "Raman and infrared", "gruneisen_parameter": 0.7, "slope_cm-1_per_GPa": 3.1, "kinetic_energy_and_motion": "Ge 60%, Te 40%; stretches Ge–Te"}, {"frequency_cm-1": 150, "symmetry": "E", "allowed_in": "Raman and infrared", "gruneisen_parameter": 0.7, "slope_cm-1_per_GPa": 3.3, "kinetic_energy_and_motion": "Ge 59%, Te 41%; stretches Ge–Te"}, {"frequency_cm-1": 177, "symmetry": "A1", "allowed_in": "Raman and infrared", "gruneisen_parameter": 0.15, "slope_cm-1_per_GPa": 0.9, "kinetic_energy_and_motion": "Ge 63%, Te 35%; stretches Ge–Te"}, {"frequency_cm-1": 187, "symmetry": "A1", "allowed_in": "Raman and infrared", "gruneisen_parameter": 0.44, "slope_cm-1_per_GPa": 2.7, "kinetic_energy_and_motion": "Ge 68%, Te 32%; stretches Ge–Te"}, {"frequency_cm-1": 188, "symmetry": "A1", "allowed_in": "Raman and infrared", "gruneisen_parameter": 0.38, "slope_cm-1_per_GPa": 2.4, "kinetic_energy_and_motion": "Ge 66%, Te 33%; stretches Ge–Te"}], "bulk_modulus_GPa": 30, "percent_change_of_axes_for_1_percent_of_volume": {"a": 0.18, "c": 0.64}}, "ground_state": {"method": "r²SCAN+rVV10", "program": "dft", "energy_above_hull_meV_per_atom": 58, "magnetic_order": "none"}, "notes_on_the_results": {"notes": ["If it's really a metal, free electrons largely hide the infrared lines.", "A separate calculation of its harmonic spectrum, by frozen waves, found no imaginary mode at its own wavevectors.", "The remaining notes are on the crystal's structure and ground state.", "Another structure of this formula, one built by analogy with a form of Ge₃As₂Te₆, in space group R-3m, lies 15 meV per atom below the crystal.", "The ground state's bands, in r²SCAN+rVV10, touch or overlap only slightly, and that functional can close a real gap."]}, "run_times": {"this_property": ["r²SCAN+rVV10 relaxation in a fixed cell, 7 runs (11 atoms, 361 k-points): from 32 s (3 steps) to 52 s (5 steps) on 16 vCPUs (AMD EPYC), summing to 4.8 min.", "r²SCAN+rVV10 finite-difference Γ-point phonons with their ground state, 3 runs (11 atoms, 361 k-points): 22 to 24 min each on 16 vCPUs (AMD EPYC), summing to 67 min.", "Together these used 19 vCPU-hours."]}}